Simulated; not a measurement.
{"formula": "Ba", "space_group": "Im-3m", "property": "sound speeds, the Debye temperature, and rough estimates of the thermal conductivity", "method": {"name": "Christoffel's equation for sound, starting from the crystal as relaxed in PBEsol", "program": "dft", "run_in": "PBEsol", "by_quantity": ["Debye temperature, longitudinal speed of sound, transverse speed of sound: PBEsol, from the elastic constants"], "in_general": "The elastic constants, from strained cells in the ground state's own method, give the speeds and the Debye temperature. Cahill's model gives the conductivity of a glass, and Slack's formula a rough one for the crystal, with no scattering calculated and the anharmonicity guessed from Poisson's ratio. In our test on 51 measured crystals, with r²SCAN's elastic constants, Slack's was typically off by a factor of 2.6, either way. The ground state's own program gives the stresses. Our own scripts fit the elastic constants to them, and apply the published formulas."}, "structure": {"cell": {"a": 4.881}, "sites": [["Ba", "2a", 0, 0, 0]], "relaxed_in": "PBEsol", "starting_structure": "a measured one from the Crystallography Open Database"}, "values": {"longitudinal_sound_speed_of_a_polycrystal_in_km/s": 2.12, "shear_sound_speed_of_a_polycrystal_in_km/s": 1.26, "Debye_mean_of_the_sound_speeds_in_km/s": 1.33, "highest_sound_speed_in_any_direction_in_km/s": 2.49, "lowest_sound_speed_in_any_direction_in_km/s": 0.8, "acoustic_impedance_of_a_polycrystal_in_MRayl": 8.3, "Debye_temperature_from_the_elastic_constants_in_K": 102, "least_lattice_thermal_conductivity_at_300_K_by_Cahill's_model_in_W/(m_K)": 0.17, "lattice_thermal_conductivity_at_300_K_by_Slack's_formula_in_W/(m_K)": null}, "notes_on_the_results": {"notes": ["Sound, from the elastic constants by the DFT code's PBEsol: in a polycrystal 2.12 km/s lengthwise and 1.26 in shear, from a bulk modulus of 9.3 GPa, a shear modulus of 6.2 GPa and a density of 3.92 g/cm³. Its acoustic impedance is 8.3 MRayl.", "The three waves' speeds in km/s are 1.79, 1.69 and 1.69 along a. Over all directions they range from 0.80 to 2.49.", "Debye temperature: 102 K, from a mean speed of 1.33 km/s, which is over the single crystal's directions and weights the slowest waves most.", "Cahill's model gives 0.17 W/(m K) at 300 K for the conductivity that its lattice would have as a glass, which is roughly the least that it could have.", "In PBEsol it is a metal, whose electrons carry and scatter heat, so Slack's estimate is left out."]}, "run_times": {"this_calculation": ["PBEsol relaxation in a fixed cell for the elastic constants, 2 runs (1 atom, 19×19×19 k-mesh, 1 step): 20 to 21 s each on 4 vCPUs (Intel Xeon)."]}}